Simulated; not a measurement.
{"formula": "CoRhPt2", "space_group": "P4mm", "property": "plasma frequency and Fermi velocity", "method": {"name": "r²SCAN", "program": "The DFT code and BoltzTraP2 26.3.1", "known_error": "In our tests on 28 metals, its plasma frequencies missed the measured ones by 13% in the median and were mostly too high, most of all in the magnets Fe and FeSn, at 1.7 and 2.6 times the measured."}, "notes": ["BoltzTraP2 interpolated the bands from 819 irreducible k-points. The sums over the Fermi surface are at 300 K, without spin–orbit coupling. The plasma frequency is Drude's, unscreened. All electrons are taken to have one mean free path λ, which isn't calculated. Correlations that make electrons heavier are left out.", "These are the figures of the magnetic order that is given, and can change much with that order.", "The remaining notes are on the crystal's structure and ground state.", "r²SCAN puts the magnetic metals Cr, Fe and Co too low in energy beside many of their compounds, so one that has been made can seem unstable, most of all where that element is among its competing phases.", "The magnetic orders were compared without spin–orbit coupling, which is strong on Rh, and can change which is lowest.", "r²SCAN can give a metal moments that are too large, or that the real one lacks, and can choose the wrong order."], "structure": {"cell": {"a": 2.721, "c": 7.566}, "sites": [["Co", "1a", 0, 0, 0], ["Rh", "1b", 0.5, 0.5, 0.2234], ["Pt", "1a", 0, 0, 0.4881], ["Pt", "1b", 0.5, 0.5, 0.7645]], "relaxed_in": "r²SCAN", "starting_structure": "a calculated one from the Alexandria database"}, "values": {"plasma_frequency_eV": 7.06, "rms_fermi_velocity_1e5_m_per_s": 5.71, "resistivity_times_mean_free_path_1e-16_ohm_m2": 6.37, "lowest_plasma_frequency_eV": 5.81, "highest_plasma_frequency_eV": 7.61, "resistivity_times_mean_free_path_along_best_axis_1e-16_ohm_m2": 5.48, "resistivity_times_mean_free_path_along_worst_axis_1e-16_ohm_m2": 9.46, "spin_polarisation_of_current_percent": 10}, "ground_state": {"method": "r²SCAN", "program": "dft", "energy_above_hull_meV_per_atom": 52, "magnetic_order": "ferromagnetic"}, "notes_on_the_results": {"notes": ["The plasma frequency is 7.61 eV in the ab plane and 5.81 along c, with a root mean square of 7.06.", "The resistivity times λ is 5.48 × 10⁻¹⁶ Ω m² in the ab plane and 9.46 along c, with a harmonic mean of 6.37.", "The mean plasma frequency is 5.24 eV for the majority spin and 4.74 eV for the minority spin, which add in squares. In these sums the two spins have 0.22 and 0.60 states per eV and atom, with root-mean-square velocities of 8.17 and 4.48 × 10⁵ m/s. With one relaxation time, the current's spin polarisation is 10%, in favour of the majority spin."]}, "run_times": {"this_property": ["r²SCAN single point with band energies (4 atoms, 3,468 k-points, bands at 140 k-points, spin-polarised): 71 s on 4 vCPUs (Intel Xeon).", "r²SCAN single point with band energies, 5 runs (4 atoms, 3,468 k-points, spin-polarised): from 21 s (bands at 409 k-points) to 71 s (bands at 410 k-points) on 16 vCPUs (Intel Xeon), summing to 2.9 min.", "BoltzTraP2, band interpolation and Boltzmann transport, 3 runs (4 atoms): from 28 s (17 bands, 140 irreducible k-points) to 35 s (18 bands, 819 irreducible k-points) on 4 vCPUs (AMD EPYC), summing to 97 s.", "Together these used 58 vCPU-minutes."]}}